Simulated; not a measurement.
{"formula": "NbMnSi", "space_group": "P-62m", "property": "phonon spectrum", "method": {"name": "harmonic phonons by finite displacements in r²SCAN", "program": "The DFT code for the forces and phonopy 4.13 for the interpolation, with our own scripts for the force constants and sums", "known_error": "In our tests on crystals that r²SCAN makes magnetic metals, the highest optical frequency at Γ, without any longitudinal shift, was typically 4% from the measured one and at worst 19% (12 crystals), but it gave a stable ferromagnet (hcp Co) a large imaginary mode in two programs."}, "notes": ["The force constants are from frozen waves at 6 distinct wavevectors, on a superlattice that is at least 7 Å across.", "Its magnetic state has less symmetry than its space group, as has any distortion that comes with it, which can split modes, and where it makes two kinds of one named point, the softer is listed.", "The electrons are smeared by 0.15 eV, which weakens any anomaly that comes from the Fermi surface.", "On a superlattice under 10 Å across the displacements may be off by 5% or more, since it has few of the long waves on which they rest.", "The sums over the modes are given whether or not the crystal survives to each temperature, and leave out anharmonicity, thermal expansion, the electrons' part and the spins' part.", "The k-points can move a metal's low modes far: in our tests a denser mesh raised one by half in one metal, and made a large imaginary one real in another.", "An instability that the Fermi surface causes between the calculated wavevectors could be missed, as could a weak one to a uniform strain.", "The Debye temperature is that of a Debye spectrum with the same mean frequency, and can lie far from the usual one, which rests on the sound waves.", "The dispersion's lines are in the reciprocal axes of the conventional cell, and run from Γ up to the wave that doubles the primitive cell. A point with * is interpolated, which is least sure for the lowest branches, and can make a real mode imaginary. On a superlattice under 10 Å across, a low mode with * can be off by half or more, as one was in our test of HfVGe. The moments make some equivalent directions unlike. Each line is only one of those, and its indices don't say which.", "The remaining notes are on the crystal's structure and ground state.", "A real form can lie above another if it is made at high pressure or temperature. DFT can also misrank two forms, as r²SCAN puts rutile above anatase, and hcp Co above bcc.", "r²SCAN can give a metal moments that are too large, or that the real one lacks, and can choose the wrong order."], "caution": "The crystal's structure or ground state is in some doubt; see the notes after the results.", "structure": {"cell": {"a": 6.495, "c": 3.537}, "sites": [["Nb", "3f", 0.4112, 0, 0], ["Mn", "3g", 0.7503, 0, 0.5], ["Si", "1a", 0, 0, 0], ["Si", "2d", "1/3", "2/3", 0.5]], "relaxed_in": "r²SCAN", "starting_structure": "a measured one from the Crystallography Open Database"}, "values": {"has_imaginary_modes": false, "highest_frequency_cm-1": 442, "optical_frequencies_at_gamma_cm-1": [160, 168, 175, 185, 192, 202, 204, 205, 211, 213, 217, 219, 223, 229, 277, 343, 345, 349, 373, 383, 388, 400, 403, 438], "frequencies_at_zone_boundary_cm-1": {"M": [109, 115, 122, 132, 154, 158, 166, 173, 194, 198, 207, 213, 217, 219, 223, 231, 235, 264, 348, 359, 366, 367, 386, 387, 388, 396, 442], "L": [114, 137, 158, 161, 168, 170, 180, 184, 189, 192, 195, 198, 206, 215, 220, 229, 245, 257, 364, 372, 377, 377, 381, 386, 386, 388, 441], "A": [147, 149, 153, 157, 167, 167, 173, 180, 198, 200, 200, 201, 204, 205, 218, 228, 233, 233, 368, 368, 380, 380, 386, 388, 391, 393, 437]}, "dispersion_cm-1": {"(ζ, 0, 0)": {"ζ = 0": [0, 0, 0, 160, 168, 175, 185, 192, 202, 204, 205, 211, 213, 217, 219, 223, 229, 277, 343, 345, 349, 373, 383, 388, 400, 403, 438], "ζ = 1/4*": [60, 68, 93, 154, 157, 161, 184, 186, 193, 200, 207, 209, 214, 218, 221, 227, 232, 271, 350, 353, 354, 371, 384, 388, 397, 400, 439], "ζ = 1/2": [109, 116, 121, 129, 150, 158, 163, 181, 188, 198, 205, 210, 212, 217, 220, 233, 237, 266, 358, 359, 363, 367, 385, 387, 392, 398, 440]}, "(ζ, ζ, 0)": {"ζ = 0": [0, 0, 0, 160, 168, 175, 185, 192, 202, 204, 205, 211, 213, 217, 219, 223, 229, 277, 343, 345, 349, 373, 383, 388, 400, 403, 438], "ζ = 1/3*": [118, 123, 127, 131, 145, 149, 174, 180, 181, 201, 210, 212, 214, 214, 215, 235, 237, 262, 358, 362, 363, 365, 381, 390, 393, 394, 441], "ζ = 1/2": [109, 116, 121, 129, 150, 158, 163, 181, 188, 198, 205, 210, 212, 217, 220, 233, 237, 266, 358, 359, 363, 367, 385, 387, 392, 398, 440]}, "(0, 0, ζ)": {"ζ = 0": [0, 0, 0, 160, 168, 175, 185, 192, 202, 204, 205, 211, 213, 217, 219, 223, 229, 277, 343, 345, 349, 373, 383, 388, 400, 403, 438], "ζ = 1/4*": [101, 103, 131, 167, 175, 176, 178, 182, 184, 186, 190, 192, 214, 215, 221, 232, 233, 261, 357, 359, 371, 377, 380, 383, 397, 399, 437], "ζ = 1/2": [147, 149, 153, 157, 167, 167, 173, 180, 198, 200, 200, 201, 204, 205, 218, 228, 233, 233, 368, 368, 380, 380, 386, 388, 391, 393, 437]}}, "density_of_states": {"bin_width_cm-1": 25, "percent_of_modes": [0, 0, 1, 1, 4, 6, 11, 15, 17, 8, 3, 0, 0, 0, 12, 17, 0, 4]}, "mean_frequency_cm-1": 252, "mean_frequency_by_element_cm-1": {"Nb": 185, "Mn": 223, "Si": 350}, "debye_temperature_of_the_mean_frequency_K": 484, "widest_gap_cm-1": 66, "branch_groups": [{"branches": 18, "range_cm-1": [0, 277], "kinetic_energy_percent": {"Nb": 47, "Mn": 45}}, {"branches": 8, "range_cm-1": [343, 403], "kinetic_energy_percent": {"Si": 85}}, {"branches": 1, "range_cm-1": [437, 442], "kinetic_energy_percent": {"Si": 78, "Mn": 21}}], "zero_point_energy_meV_per_atom": 46.9, "vibrational_free_energy_meV_per_atom": {"50 K": 47, "100 K": 45, "200 K": 34, "298 K": 14, "600 K": -88, "1000 K": -282}, "vibrational_entropy_J_per_K_mol_atoms": {"50 K": 0.9, "100 K": 5.3, "200 K": 15.6, "298 K": 23.8, "600 K": 40.0, "1000 K": 52.4}, "isochoric_heat_capacity_J_per_K_mol_atoms": {"50 K": 2.8, "100 K": 10.5, "200 K": 18.8, "298 K": 21.8, "600 K": 24.1, "1000 K": 24.6}, "isochoric_specific_heat_at_298_K_J_per_g_K": 0.372, "mean_on_site_force_constant_N_per_m": {"Nb": 205, "Mn": 177, "Si": 214}, "rms_displacement_along_one_axis_at_298_K_Å": {"Nb": 0.057, "Mn": 0.063, "Si": 0.063}, "rms_displacement_along_one_axis_at_0_K_Å": {"Nb": 0.033, "Mn": 0.039, "Si": 0.044}, "rms_displacement_by_axis_at_298_K_Å": {"Nb": {"c": 0.056, "perpendicular to c": 0.057}, "Mn": {"c": 0.069, "perpendicular to c": 0.06}, "Si": {"c": 0.061, "perpendicular to c": 0.064}}}, "ground_state": {"method": "r²SCAN", "program": "dft", "energy_above_hull_meV_per_atom": 11, "magnetic_order": "antiferromagnetic"}, "notes_on_the_results": {"notes": ["The zone's boundary is listed only where a wave doubles the cell. The softest mode there has 64% of its kinetic energy on Nb, 22% on Mn and 14% on Si, and moves the atoms mostly perpendicular to c. Nb moves furthest.", "The forces are those of its calculated antiferromagnetic order at 0 K.", "The remaining notes are on the crystal's structure and ground state.", "The crystal lies 11 meV per atom above another structure of this formula, one built by analogy with a form of NbFeSi, in space group Pnma.", "In its magnetic order, a distortion shifts atoms by up to 0.02 Å, which is averaged out in the structure that is given."]}, "run_times": {"this_property": ["r²SCAN single point, 80 runs (spin-polarised): from 20 s (18 atoms, 256 k-points) to 6.0 min (36 atoms, 128 k-points) on 16 vCPUs, summing to 2.6 h.", "phonopy, phonon spectrum and thermal properties from given force constants (9 atoms): 1 s on 4 vCPUs (AMD EPYC).", "phonopy, phonon density of states from given force constants (9 atoms): 2 s on 4 vCPUs (Intel Xeon).", "phonopy, phonon dispersion from given force constants (9 atoms): 2 s on 4 vCPUs (Intel Xeon).", "Together these used 42 vCPU-hours."]}}